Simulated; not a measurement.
{"material": "amorphous SiO₂/largely crystalline HfO₂ with an oxide layer of 50% C and 50% Ca", "family": "dipole layers between amorphous silica and largely crystalline hafnia", "design": {"dopant": "C", "codopant": "Ca", "share": 50}, "added_cations_1e14_per_cm2": {"C": 3.63, "Ca": 3.63}, "method": "Learned potentials made this structure. NEP89 quenched the two films, and PET-MAD relaxed them, and then, with every mass set to 25 u, melted the middle of the stack at 5000 K, held it at 3200 K for 4.5 ps, cooled it to 1400 K in 9 ps and then to 100 K, and relaxed it. r²SCAN at 500 eV (PAW, Γ point, dipole correction) then relaxed it for up to 12 steps, towards 0.12 eV/Å. Atoms tagged 0 stayed where the potentials put them, and those tagged 2 moved as one body. The undoped stacks' and crystalline oxides' values were calculated beforehand in the DFT code, with the same PAW files. A threshold shift is the vacuum step of a blank, which is the same stack with a layer of HfO₂, less this stack's. In trials with C alone, no chain of bonds joined the silica to the hafnia in 12 of 16 cells. The shift of such a cell is that of two separate faces with the oxide between them, and not of a bonded gate stack. About half of the carbon was free CO₂.", "check_against_measurements": "This method missed its check: for six elements, differences between mean shifts were 0.32 V off, where 0.25 was allowed and predicting no change gives 0.44. That supports a large change's direction, and not its size. The other quantities are unchecked. No measured shift was compared for C. No measured shift was compared for Ca.", "limits": "There is no silicon channel, gate metal or fixed charge, and the layer was put at the interface by hand. The potentials have no explicit long-range electrostatics. PET-MAD's energies favour large dipoles more than r²SCAN's do, so it probably exaggerates differences between layers. The slab's free faces can set its gap. The melt's height is fixed by an assumed volume for each oxide, which the added thickness mostly repeats.", "note": "This is one small glass. Its step scatters from glass to glass by 0.6 to 1.2 V, depending on the layer, so only the mean of many is a prediction. A state's shares are as the DFT code divides it among the atoms, and another division would give other shares.", "zero_of_the_shifts": "The blank only adds HfO₂ to HfO₂, which should shift nothing, yet its vacuum step lies 0.26 ± 0.05 V from that of the stack with no layer, for an unknown cause. So the zero of these shifts is unsure by about that much, and those from the blank were mostly more negative than the measured ones.", "threshold_shift_of_all_cells_V": {"mean": -0.777, "standard_error": 0.092, "cells": 124, "mean_from_the_stack_with_no_layer": -0.517}, "r2SCAN": {"vacuum_step_hafnia_less_silica_eV": -1.505, "slab_gap_eV": 4.197, "highest_filled_state_shares": {"O": 0.95, "Si": 0.03, "Hf": 0.0, "C": 0.01, "Ca": 0.01}, "lowest_empty_state_shares": {"O": 0.39, "Si": 0.0, "Hf": 0.61, "C": 0.0, "Ca": 0.0}, "threshold_shift_V": 0.215, "largest_force_left_eV_per_angstrom": 1.823, "dopants": {"C": {"effective_coordination_number": 2.32, "oxygen_bond_angstrom": 1.214, "share_of_its_oxygens_on_Si": 0.2, "share_of_its_oxygens_on_Hf": 0.2}, "Ca": {"effective_coordination_number": 4.66, "oxygen_bond_angstrom": 2.323, "share_of_its_oxygens_on_Si": 0.53, "share_of_its_oxygens_on_Hf": 0.29}}, "Si_O_Si_bridges": 42, "oxygens_on_one_Si": 12, "O_O_bonds": 0}, "structure_from_the_learned_potentials": {"cell_angstrom": [10.5, 10.5, 30.0], "elements": "O Si O Si O O O Si Si Si Si O O O O O O O Si O O O O O O O O Si Si O O O Si Si Si Si O O O O O Si O Si Si O O Si O O O Si Si Si O O Si O O O O O O O O O O Si Si O O Si O O O Hf Hf O O O O Hf Hf O O Hf O O O Hf Hf O Hf O O O O O O Hf Hf Hf O Hf Hf O O O O O O O O O Hf Hf Hf O O O O Hf Hf O O O Hf O O Hf O Hf Hf O Hf O O O O Hf O O O O O O O C O Ca O Ca O C Ca O O Ca C O O O C O", "tags": "00011100100010000111001100100010110000110000111000011111110011111011111012211122112222122111112111222211121111111112222122222211112121212212222211111111111111111111", "positions_angstrom": [[5.39, 8.342, 6.03], [2.246, 3.444, 6.113], [2.34, 6.485, 8.098], [4.387, 9.712, 11.657], [8.637, 4.556, 11.133], [8.587, 6.898, 17.596], [1.194, 2.421, 5.396], [0.856, 8.887, 6.612], [8.944, 3.972, 9.604], [4.861, 2.137, 6.728], [2.404, 6.354, 6.468], [0.125, 1.775, 7.721], [1.048, 0.086, 11.964], [1.341, 10.381, 6.174], [5.27, 7.155, 8.345], [6.27, 3.005, 6.74], [5.158, 4.375, 8.588], [3.372, 3.827, 10.273], [2.041, 1.136, 11.235], [0.591, 7.907, 12.392], [3.773, 2.955, 5.821], [7.704, 4.504, 8.624], [5.549, 0.268, 12.196], [3.376, 6.345, 14.238], [3.962, 6.274, 6.1], [1.108, 8.76, 8.209], [2.41, 7.604, 10.506], [6.443, 4.4, 7.593], [5.823, 9.786, 6.643], [7.312, 9.922, 6.054], [0.023, 0.764, 19.018], [1.628, 7.661, 5.874], [9.517, 2.526, 17.103], [8.675, 2.982, 11.722], [0.986, 2.712, 8.701], [5.941, 8.342, 9.201], [6.418, 5.698, 6.601], [5.719, 9.681, 8.272], [3.385, 0.307, 10.907], [0.009, 5.543, 16.113], [4.353, 1.982, 8.279], [0.433, 1.247, 6.218], [5.031, 0.62, 6.17], [8.786, 10.09, 6.607], [6.427, 1.254, 11.281], [5.105, 8.691, 10.565], [3.679, 9.027, 12.89], [1.553, 7.498, 9.111], [9.752, 8.802, 6.344], [9.444, 0.815, 5.755], [1.853, 4.984, 5.778], [2.702, 4.035, 11.728], [1.169, 6.81, 11.292], [10.132, 6.706, 17.115], [2.195, 2.538, 12.142], [5.596, 2.403, 10.485], [10.341, 9.493, 12.139], [7.302, 0.272, 10.358], [0.121, 3.906, 9.348], [8.699, 10.322, 8.222], [7.537, 8.285, 9.485], [8.778, 2.417, 10.152], [10.196, 2.496, 15.67], [0.28, 6.779, 9.906], [1.514, 1.701, 9.824], [2.088, 3.343, 7.712], [1.535, 5.28, 11.813], [8.324, 9.727, 9.69], [4.59, 3.115, 9.435], [7.385, 2.118, 12.301], [9.565, 9.441, 10.703], [5.295, 6.881, 6.743], [3.188, 5.713, 19.214], [7.767, 0.519, 24.6], [7.439, 9.269, 22.787], [4.791, 5.956, 20.442], [10.35, 10.004, 17.37], [3.352, 9.14, 18.888], [10.208, 0.524, 24.549], [4.91, 9.276, 22.59], [0.502, 6.301, 18.589], [10.03, 5.839, 20.463], [1.077, 4.019, 23.075], [2.516, 4.018, 24.602], [4.958, 7.524, 24.549], [8.913, 5.769, 24.175], [8.323, 5.183, 19.805], [7.767, 4.019, 24.604], [2.19, 2.269, 22.788], [10.048, 2.198, 20.366], [6.909, 4.019, 18.926], [7.211, 3.042, 15.174], [7.44, 0.576, 19.299], [6.255, 9.272, 18.987], [2.517, 0.518, 24.602], [8.181, 3.603, 17.151], [0.14, 8.173, 16.534], [0.974, 0.499, 21.039], [7.439, 2.27, 22.788], [3.662, 5.768, 24.177], [3.662, 9.268, 24.175], [6.327, 4.021, 23.077], [1.635, 0.279, 17.153], [7.485, 7.56, 19.135], [9.986, 9.421, 20.482], [2.189, 9.269, 22.787], [3.61, 7.593, 20.873], [6.139, 7.516, 20.924], [0.912, 7.452, 20.975], [8.18, 2.548, 19.706], [8.741, 0.459, 20.862], [2.902, 2.336, 19.337], [6.089, 0.528, 20.913], [5.608, 4.012, 20.677], [4.627, 2.077, 20.404], [1.076, 0.519, 23.076], [8.913, 2.27, 24.177], [10.208, 4.024, 24.546], [10.162, 2.276, 22.592], [8.898, 7.632, 20.57], [7.768, 7.519, 24.601], [1.077, 7.519, 23.074], [8.912, 9.269, 24.176], [2.517, 7.518, 24.6], [10.161, 9.278, 22.59], [10.161, 5.778, 22.59], [4.796, 9.244, 20.433], [3.606, 0.359, 20.684], [0.84, 9.027, 18.981], [2.209, 7.514, 19.414], [2.189, 5.768, 22.787], [2.128, 0.401, 19.166], [6.327, 7.519, 23.076], [0.516, 4.038, 20.836], [6.326, 0.519, 23.075], [6.052, 5.978, 18.87], [7.44, 5.768, 22.79], [10.208, 7.524, 24.546], [2.43, 4.343, 14.488], [3.662, 2.268, 24.177], [4.912, 2.275, 22.593], [4.957, 4.023, 24.548], [4.958, 0.521, 24.548], [4.911, 5.778, 22.592], [8.712, 9.411, 18.746], [6.086, 4.038, 16.874], [6.971, 7.846, 14.092], [7.084, 3.542, 16.278], [8.77, 1.039, 17.204], [8.669, 1.312, 14.271], [7.083, 9.976, 15.003], [0.202, 4.21, 14.373], [3.308, 3.063, 16.683], [7.037, 8.91, 14.525], [1.857, 4.146, 18.22], [4.101, 1.575, 15.1], [3.806, 4.688, 12.775], [2.27, 8.291, 14.22], [3.702, 2.322, 15.879], [9.73, 2.827, 12.88], [10.376, 3.119, 18.341], [9.532, 9.853, 13.44], [3.186, 5.16, 13.913], [5.891, 2.054, 18.834]]}, "structure_after_r2SCAN": {"cell_angstrom": [10.5, 10.5, 30.0], "elements": "O Si O Si O O O Si Si Si Si O O O O O O O Si O O O O O O O O Si Si O O O Si Si Si Si O O O O O Si O Si Si O O Si O O O Si Si Si O O Si O O O O O O O O O O Si Si O O Si O O O Hf Hf O O O O Hf Hf O O Hf O O O Hf Hf O Hf O O O O O O Hf Hf Hf O Hf Hf O O O O O O O O O Hf Hf Hf O O O O Hf Hf O O O Hf O O Hf O Hf Hf O Hf O O O O Hf O O O O O O O C O Ca O Ca O C Ca O O Ca C O O O C O", "tags": "00011100100010000111001100100010110000110000111000011111110011111011111012211122112222122111112111222211121111111112222122222211112121212212222211111111111111111111", "positions_angstrom": [[5.39, 8.342, 6.03], [2.246, 3.444, 6.113], [2.34, 6.485, 8.098], [4.369, 9.653, 11.67], [8.657, 4.457, 11.138], [8.739, 6.017, 17.158], [1.194, 2.421, 5.396], [0.856, 8.887, 6.612], [8.944, 3.942, 9.585], [4.861, 2.137, 6.728], [2.404, 6.354, 6.468], [0.125, 1.775, 7.721], [0.98, 0.1, 11.981], [1.341, 10.381, 6.174], [5.27, 7.155, 8.345], [6.27, 3.005, 6.74], [5.158, 4.375, 8.588], [3.494, 3.771, 10.378], [2.01, 1.111, 11.258], [0.705, 7.847, 12.352], [3.773, 2.955, 5.821], [7.704, 4.504, 8.624], [5.522, 0.246, 12.165], [3.471, 6.124, 14.52], [3.962, 6.274, 6.1], [1.108, 8.76, 8.209], [2.476, 7.611, 10.458], [6.443, 4.4, 7.593], [5.823, 9.786, 6.643], [7.312, 9.922, 6.054], [0.507, 0.238, 18.251], [1.628, 7.661, 5.874], [9.603, 1.792, 16.835], [8.698, 2.864, 11.64], [0.986, 2.712, 8.701], [5.941, 8.342, 9.201], [6.418, 5.698, 6.601], [5.719, 9.681, 8.272], [3.342, 0.262, 10.959], [0.187, 4.662, 15.766], [4.353, 1.982, 8.279], [0.433, 1.247, 6.218], [5.031, 0.62, 6.17], [8.786, 10.09, 6.607], [6.442, 1.185, 11.244], [5.118, 8.682, 10.559], [3.713, 8.895, 12.88], [1.553, 7.498, 9.111], [9.752, 8.802, 6.344], [9.444, 0.815, 5.755], [1.853, 4.984, 5.778], [2.807, 4.011, 11.804], [1.298, 6.773, 11.288], [10.289, 5.874, 16.689], [2.192, 2.521, 12.213], [5.687, 2.345, 10.406], [10.422, 9.333, 12.09], [7.373, 0.168, 10.423], [0.121, 3.906, 9.348], [8.699, 10.322, 8.222], [7.546, 8.248, 9.446], [8.762, 2.365, 10.046], [10.334, 1.65, 15.429], [0.346, 6.717, 9.934], [1.549, 1.747, 9.852], [2.088, 3.343, 7.712], [1.7, 5.26, 11.815], [8.377, 9.658, 9.677], [4.643, 3.089, 9.435], [7.393, 2.064, 12.24], [9.65, 9.34, 10.636], [5.295, 6.881, 6.743], [3.332, 4.878, 18.728], [7.939, -0.345, 24.136], [7.61, 8.405, 22.323], [4.923, 5.108, 19.992], [10.522, 9.225, 16.908], [3.626, 8.256, 18.363], [10.379, -0.34, 24.086], [5.082, 8.411, 22.127], [0.679, 5.529, 18.147], [10.257, 4.952, 19.998], [1.248, 3.155, 22.612], [2.688, 3.154, 24.138], [5.129, 6.66, 24.085], [9.084, 4.905, 23.712], [8.489, 4.407, 19.412], [7.938, 3.155, 24.141], [2.361, 1.405, 22.324], [10.33, 1.358, 19.876], [7.104, 3.176, 18.618], [6.997, 2.172, 14.924], [7.674, -0.264, 18.812], [6.525, 8.41, 18.553], [2.688, -0.346, 24.138], [8.225, 2.83, 16.738], [0.263, 7.353, 16.127], [1.139, -0.343, 20.488], [7.611, 1.406, 22.325], [3.833, 4.904, 23.713], [3.834, 8.404, 23.712], [6.498, 3.156, 22.613], [1.952, -0.88, 16.47], [7.68, 6.654, 18.715], [10.197, 8.472, 20.041], [2.36, 8.405, 22.324], [3.773, 6.762, 20.401], [6.299, 6.662, 20.484], [1.096, 6.614, 20.499], [8.393, 1.738, 19.363], [9.053, -0.39, 20.286], [3.169, 1.487, 18.791], [6.284, -0.345, 20.467], [5.76, 3.157, 20.266], [4.827, 1.206, 19.946], [1.247, -0.345, 22.613], [9.084, 1.406, 23.714], [10.379, 3.16, 24.082], [10.333, 1.412, 22.128], [9.088, 6.755, 20.143], [7.939, 6.655, 24.138], [1.248, 6.655, 22.61], [9.084, 8.405, 23.712], [2.688, 6.654, 24.136], [10.332, 8.414, 22.126], [10.332, 4.914, 22.127], [5.022, 8.388, 19.961], [3.791, -0.513, 20.182], [1.071, 8.292, 18.539], [2.412, 6.697, 18.926], [2.361, 4.904, 22.324], [2.416, -0.444, 18.612], [6.498, 6.655, 22.612], [0.742, 3.187, 20.447], [6.497, -0.346, 22.612], [6.219, 5.146, 18.477], [7.611, 4.904, 22.326], [10.379, 6.66, 24.083], [2.812, 4.044, 14.942], [3.833, 1.404, 23.714], [5.083, 1.411, 22.13], [5.128, 3.159, 24.085], [5.129, -0.343, 24.084], [5.082, 4.914, 22.128], [9.014, 8.563, 18.273], [6.087, 3.218, 16.689], [7.043, 7.463, 13.418], [7.015, 2.704, 16.014], [8.827, 0.314, 17.002], [8.644, 0.906, 13.972], [7.086, 9.395, 14.704], [0.716, 3.275, 14.158], [3.298, 1.777, 16.101], [7.078, 8.43, 14.045], [2.049, 3.433, 17.454], [4.419, 0.023, 15.03], [3.82, 4.491, 13.004], [2.649, 8.248, 14.601], [3.86, 0.911, 15.557], [9.79, 2.537, 12.72], [10.437, 2.569, 17.993], [9.526, 9.511, 13.374], [3.344, 4.924, 14.242], [6.117, 1.184, 18.422]]}, "run_times": ["melt and quench of 2 cells with the learned potential PET-MAD, 64 runs (164 atoms): 2,156 to 4,932 s each on 4 vCPUs (AMD EPYC, Intel Xeon).", "r²SCAN relaxation, 125 runs (164 atoms): 141 to 1,114 s each on 16 vCPUs (AMD EPYC, Intel Xeon).", "HSE06 single point, 4 runs (164 atoms): 451 to 696 s each on 16 vCPUs (AMD EPYC)."]}